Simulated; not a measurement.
{"formula": "Pu2O2S", "space_group": "P-3m1", "property": "altermagnetism and spin splitting", "method": {"name": "r²SCAN", "program": "dft", "known_error": "Its classing of a given order agreed with a second analysis for all 137 antiferromagnets in our tests, so it is as sure as the calculated order and structure."}, "notes": ["These values belong to the calculated collinear order, which may well not be the real one, and another order would have others.", "In the calculated order, spins are opposed in half of the Pu–Pu pairs at 3.75 Å and in 2/3 at 3.92 Å. The real crystal's pattern can be another.", "The values leave out spin–orbit coupling.", "The remaining notes are on the crystal's structure and ground state.", "A partly filled 5f shell has several states in r²SCAN, and a calculation can end in one that is up to 0.1 eV per atom above the lowest, with another gap and another ranking of the magnetic orders.", "The moments on plutonium are the spins alone, without the orbital moment, which opposes the spin and is usually as large or larger. The real moments on plutonium, and their order, may be quite different, or they may vanish. With five 5f electrons plutonium's real moment is about 1 μB at most, and with six it is zero, so a larger spin here doesn't mean a larger real moment.", "r²SCAN puts the filled 5f levels of plutonium too high and the empty ones too low, so the real gap may be much wider than r²SCAN's, as it was by 1.5 to 2 eV in our tests of three dioxides.", "The ground state's two gaps alone don't show whether spin–orbit coupling has inverted the bands.", "With spin–orbit coupling a gap in r²SCAN is usually too narrow, unless the bands are inverted, so it needn't be nearer the real one than the gap without.", "r²SCAN can choose the wrong magnetic order, or give one to a crystal that really has none."], "caution": "The crystal's structure or ground state is in some doubt; see the notes after the results.", "structure": {"cell": {"a": 3.917, "c": 6.78}, "sites": [["Pu", "2d", "1/3", "2/3", 0.2791], ["O", "2d", "1/3", "2/3", 0.6251], ["S", "1a", 0, 0, 0]], "relaxed_in": "r²SCAN", "starting_structure": "a measured one from the Crystallography Open Database"}, "values": {"is_altermagnet": false, "largest_spin_moment_within_a_sphere_μB": 4.3}, "ground_state": {"method": "r²SCAN", "program": "dft", "energy_above_hull_meV_per_atom": 0, "magnetic_order": "antiferromagnetic"}, "notes_on_the_results": {"notes": ["It isn't an altermagnet, since a translation takes one spin's atoms to the other's, which makes the two spins' bands the same at every k-point. None of the orders that were searched is one.", "The remaining notes are on the crystal's structure and ground state.", "In its magnetic order, a distortion strains the crystal by up to 0.2% and shifts atoms by up to 0.05 Å, which is averaged out in the structure that is given."]}}